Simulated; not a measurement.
{"formula": "PrNi", "space_group": "Cmcm", "property": "electric field gradients and quadrupole couplings", "method": {"name": "r²SCAN", "program": "our DFT code", "known_error": "In our tests on 74 crystals, 83 quadrupole couplings of various elements lay typically 10% from the measured ones, and within 25% four times in five, though small ones can be far off."}, "notes": ["The gradients are for atoms at rest. Vzz is the tensor's principal value of largest size. A coupling is the size of eQVzz/h, for the isotope's tabulated quadrupole moment Q (Stone, IAEA, INDC(NDS)-0833, 2021).", "The gradient at Ni is less sure than the known error says. In our repeats of gradients over 0.3 × 10²¹ V/m² that passed our other checks, our DFT code's and VASP's sizes differed by over a quarter at 17 of 48 sites of Ni and 12 of 44 of Ir, against 4% of all others.", "In our tests on five metals of lanthanides with 4f in the core, each relaxed in both codes, our DFT code's and VASP's gradients at atoms other than the lanthanide and Pt differed by up to a quarter, and small ones and their asymmetries by more.", "Any hyperfine field from the 4f moments of Pr is left out.", "The remaining notes are on the crystal's structure and ground state.", "Pr is calculated as trivalent, with its 4f electrons held in the core, so their moment and levels are left out. Its PAW file is pslibrary's, regenerated with an added f projector that was set by agreement with VASP."], "structure": {"cell": {"a": 3.856, "b": 10.713, "c": 4.311}, "sites": [["Pr", "4c", 0, 0.1369, 0.25], ["Ni", "4c", 0, 0.4322, 0.25]], "relaxed_in": "r²SCAN", "starting_structure": "a measured one from the Crystallography Open Database"}, "values": {"sites": {"Pr": {"Vzz_1e21_V_per_m2": null}, "Ni": {"Vzz_1e21_V_per_m2": 3.12, "asymmetry": 0.79, "Vzz_axis": "along a", "isotope": "61Ni", "quadrupole_coupling_size_MHz": 12.2, "highest_NQR_line_MHz": 6.71}}}, "ground_state": {"method": "r²SCAN", "program": "our DFT code", "energy_above_hull_meV_per_atom": 0, "magnetic_order_without_4f_moments": "none"}, "notes_on_the_results": {"notes": ["In 10²¹ V/m², Vzz comes out as +2.92 (asymmetry 0.32) at Pr. That isn't given as a value, since the 4f electrons are frozen as a round shell, which leaves out their own gradient.", "By Löwdin's projections, Ni's d orbitals hold 8.90 electrons, and dxy + dx²−y² − (dxz + dyz)/2 − dz² is −0.04, with z along the axis of Vzz. These counts move charge from anions to cations, so they compare only between sites with like neighbours, and to about 0.03 electron. A positive imbalance makes Vzz more positive, but uneven p orbitals, which aren't counted, often outweigh it."]}, "run_times": {"this_property": ["Our DFT code, r²SCAN single point with electric field gradients, 2 runs (4 atoms): 12 s (4,680 k-points) and 33 s (11,172 k-points) on 16 vCPUs (AMD EPYC).", "Our DFT code, r²SCAN single point (4 atoms, 2,352 k-points): 32 s on 4 vCPUs (AMD EPYC).", "Together these used 14 vCPU-minutes."]}}